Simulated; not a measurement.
{"material": "amorphous Y₀.₉Mg₀.₁O₁.₄₅ on 4H-SiC", "family": "amorphous insulators on GaN and silicon carbide", "design": {"channel": "4H-SiC", "host": "Y", "guest": "Mg", "share": 0.1, "nitrogen": 0}, "what": "one cell of amorphous Y₀.₉Mg₀.₁O₁.₄₅", "formula": "Mg4Y36O58", "method": "Quenched from the melt with the learned potential PET-MAD, which also gave the vibrations, and relaxed with its cell in r²SCAN (our DFT code). The gap with vibrations is from one snapshot, so its difference from the gap at rest is noisy. A gap is at Γ. It passes over one filled level for every 20 anions, and up to as many empty ones that are spread over fewer than ten atoms. The optical permittivity is from r²SCAN in VASP.", "check_against_measurements": {"summary": "Barriers for holes were compared with 18 photoemission values from three groups, mostly of simple oxides on GaN. A change of insulator within one group's values was 0.63 eV off, against 1.03 eV for predicting no change, but among the metal oxides alone it was hardly better than predicting no change. Barriers for electrons failed the same check (1.6 eV off, no better than no change), and oxynitrides, the interface's own dipole and the other properties are unchecked.", "properties": {"barrier for holes": {"bar": "missed, with an error in a change of 0.63 eV, where 0.5 was allowed and predicting no change gives 1.03", "least_change_taken_as_resolved": "0.65 eV"}}, "failed": {"barrier for electrons": "an error in a change of 1.63 eV, against a bar of 0.50 and 1.60 for predicting no change"}}, "known_limit": "Against 12 measured cases on GaN and SiC, ten of this method's conduction edges were within about 0.8 eV, as often high as low. MgO's was about 3 eV too low, and that of an oxide of Al and Ti 1.5 eV too high. So a change in the barrier for electrons between insulators was no better than predicting none.", "caveats": ["By our own rule, a cell is partly crystallised if its cations' strongest Bragg peak is over half a perfect crystal's. Glassy ones have 0.15 to 0.4 of it, and some lie between.", "The hybrid's gaps of these glasses can miss those of real films by about 2 eV either way. Silica's is 9.9 eV against a measured 8.9 (Afanas'ev and Stesmans, 2000), and MgO's barriers on GaN are 2.3 eV for holes and 0.1 for electrons, against a measured 1.2 and 2.8 (Supardan and colleagues, 2019)."], "quench_ps": 13.8, "partly_crystallised": false, "density_g_cm3": 4.665, "optical_permittivity_zz": 3.639, "gap_ev": {"r2scan": 3.794, "hse06": 4.772, "dielectric_dependent_pbe0": 5.722, "dielectric_dependent_pbe0_with_vibrations": 5.489}, "cations": {"Mg": {"anions_around": 4.25, "median_bond_angstrom": 1.976}, "Y": {"anions_around": 5.889, "median_bond_angstrom": 2.273}}, "largest_force_left_ev_angstrom": 0.025, "structure_from_learned_potential": {"lattice_angstrom": [[11.474, 0.0, 0.0], [0.0, 11.474, 0.0], [0.0, 0.0, 11.474]], "sites_fractional": [["O", 0.2589, 0.4246, 0.6782], ["Y", 0.3791, 0.2383, 0.3316], ["Y", 0.0474, 0.1798, 0.225], ["O", 0.1089, 0.1265, 0.5964], ["Y", 0.7914, 0.5764, 0.3868], ["Y", 0.8539, 0.9748, 0.2687], ["O", 0.2775, 0.6639, 0.8672], ["O", 0.7344, 0.3419, 0.1373], ["Y", 0.2764, 0.0288, 0.9008], ["O", 0.0714, 0.883, 0.1371], ["O", 0.7562, 0.0146, 0.423], ["O", 0.3443, 0.0778, 0.5252], ["O", 0.3503, 0.8986, 0.0408], ["O", 0.9143, 0.0904, 0.1215], ["Y", 0.9978, 0.7125, 0.1629], ["Y", 0.8914, 0.4464, 0.0739], ["O", 0.5747, 0.2068, 0.3982], ["O", 0.0057, 0.5807, 0.4667], ["O", 0.5469, 0.8902, 0.5004], ["Y", 0.5232, 0.0025, 0.0872], ["Y", 0.7767, 0.1786, 0.0176], ["Y", 0.354, 0.4961, 0.5178], ["O", 0.236, 0.6426, 0.5896], ["O", 0.2261, 0.4483, 0.9519], ["O", 0.7608, 0.7738, 0.743], ["Y", 0.637, 0.6311, 0.6747], ["O", 0.0437, 0.6327, 0.7735], ["O", 0.5023, 0.4072, 0.9436], ["O", 0.9916, 0.3507, 0.6275], ["Y", 0.5376, 0.7335, 0.3732], ["O", 0.1261, 0.8646, 0.572], ["Y", 0.9386, 0.1809, 0.5242], ["O", 0.7679, 0.2379, 0.6299], ["Y", 0.249, 0.9731, 0.1839], ["O", 0.2138, 0.1384, 0.2991], ["O", 0.1412, 0.6252, 0.253], ["O", 0.7339, 0.5689, 0.0104], ["Y", 0.5745, 0.0205, 0.3554], ["Mg", 0.1338, 0.5847, 0.9172], ["O", 0.9981, 0.0523, 0.3692], ["Y", 0.3681, 0.4932, 0.8301], ["Y", 0.9969, 0.9721, 0.9858], ["Y", 0.0851, 0.5145, 0.6302], ["O", 0.9481, 0.3265, 0.925], ["Y", 0.2067, 0.781, 0.728], ["Y", 0.746, 0.8904, 0.5685], ["O", 0.7691, 0.5254, 0.7633], ["Y", 0.43, 0.7429, 0.9585], ["O", 0.9036, 0.542, 0.2358], ["O", 0.3601, 0.9008, 0.769], ["Y", 0.2772, 0.2293, 0.6406], ["Y", 0.8725, 0.6662, 0.8632], ["O", 0.6925, 0.7004, 0.4997], ["O", 0.4258, 0.0618, 0.2421], ["O", 0.6523, 0.9893, 0.7049], ["O", 0.9926, 0.6014, 0.0067], ["Y", 0.7011, 0.7386, 0.1267], ["Y", 0.7368, 0.2654, 0.3105], ["O", 0.1082, 0.9264, 0.8288], ["Y", 0.5858, 0.3115, 0.5592], ["O", 0.9314, 0.2838, 0.3532], ["O", 0.2406, 0.8723, 0.3419], ["Y", 0.7173, 0.9137, 0.8743], ["O", 0.0594, 0.3549, 0.146], ["Mg", 0.0446, 0.9843, 0.6782], ["O", 0.1469, 0.1005, 0.0426], ["Y", 0.853, 0.3542, 0.7583], ["Y", 0.5222, 0.2239, 0.8821], ["Y", 0.0496, 0.4512, 0.3267], ["Mg", 0.6473, 0.4812, 0.8849], ["Y", 0.5717, 0.4708, 0.128], ["Y", 0.3115, 0.5371, 0.2217], ["O", 0.4107, 0.1248, 0.9906], ["O", 0.6433, 0.6084, 0.2616], ["O", 0.2368, 0.1986, 0.8233], ["O", 0.2322, 0.426, 0.3711], ["Y", 0.1765, 0.7202, 0.4266], ["O", 0.8427, 0.7839, 0.252], ["O", 0.5858, 0.8567, 0.2402], ["Y", 0.1343, 0.2867, 0.9615], ["O", 0.7116, 0.4118, 0.4321], ["O", 0.3972, 0.3148, 0.5053], ["O", 0.6342, 0.0784, 0.9486], ["O", 0.5951, 0.8363, 0.9947], ["Mg", 0.7784, 0.1008, 0.7255], ["O", 0.5212, 0.4905, 0.6165], ["O", 0.6908, 0.0895, 0.1974], ["O", 0.4778, 0.1913, 0.7012], ["O", 0.8526, 0.8177, 0.9887], ["Y", 0.4672, 0.9971, 0.6434], ["O", 0.5267, 0.6203, 0.8307], ["O", 0.3707, 0.6374, 0.3777], ["Y", 0.1792, 0.0147, 0.4534], ["O", 0.4422, 0.6167, 0.1006], ["O", 0.888, 0.0133, 0.6287], ["O", 0.7046, 0.3045, 0.8746], ["O", 0.8548, 0.0588, 0.8769], ["O", 0.4368, 0.3885, 0.2252]]}, "structure_after_r2scan": {"lattice_angstrom": [[11.355, -0.22, -0.116], [-0.22, 11.456, -0.194], [-0.116, -0.194, 11.573]], "sites_fractional": [["O", 0.2558, 0.4212, 0.6739], ["Y", 0.3773, 0.2388, 0.3301], ["Y", 0.0438, 0.1755, 0.2242], ["O", 0.1067, 0.1259, 0.5896], ["Y", 0.7989, 0.579, 0.3892], ["Y", 0.8307, 0.9792, 0.2705], ["O", 0.2804, 0.6661, 0.8653], ["O", 0.733, 0.3448, 0.136], ["Y", 0.2756, 0.0298, 0.9046], ["O", 0.0979, 0.8635, 0.0936], ["O", 0.7529, 0.0299, 0.4341], ["O", 0.344, 0.0706, 0.5196], ["O", 0.3569, 0.9018, 0.0383], ["O", 0.9083, 0.0779, 0.1209], ["Y", 0.0153, 0.7165, 0.1682], ["Y", 0.8912, 0.4508, 0.0713], ["O", 0.5704, 0.2122, 0.3989], ["O", 0.0109, 0.5801, 0.4666], ["O", 0.5436, 0.8869, 0.4992], ["Y", 0.5272, 0.0107, 0.0908], ["Y", 0.7826, 0.1822, 0.0142], ["Y", 0.3535, 0.4932, 0.5192], ["O", 0.2399, 0.6405, 0.5936], ["O", 0.2243, 0.4512, 0.9478], ["O", 0.7643, 0.7757, 0.7418], ["Y", 0.6383, 0.6308, 0.6754], ["O", 0.0446, 0.6305, 0.7744], ["O", 0.4996, 0.4112, 0.9405], ["O", 0.9857, 0.3485, 0.6276], ["Y", 0.5473, 0.7315, 0.3687], ["O", 0.1288, 0.8621, 0.5701], ["Y", 0.9284, 0.1739, 0.5202], ["O", 0.7618, 0.2338, 0.6339], ["Y", 0.2473, 0.9698, 0.1783], ["O", 0.2107, 0.1319, 0.2968], ["O", 0.1469, 0.6159, 0.2566], ["O", 0.7354, 0.5698, 0.012], ["Y", 0.5665, 0.0237, 0.3656], ["Mg", 0.1354, 0.5878, 0.919], ["O", 0.99, 0.0508, 0.3648], ["Y", 0.3676, 0.4951, 0.8261], ["Y", 0.9947, 0.9681, 0.9811], ["Y", 0.0846, 0.5114, 0.6299], ["O", 0.947, 0.3228, 0.9252], ["Y", 0.2036, 0.7812, 0.7303], ["Y", 0.7426, 0.8914, 0.5693], ["O", 0.7681, 0.5263, 0.7636], ["Y", 0.4321, 0.7411, 0.9689], ["O", 0.9068, 0.5423, 0.2364], ["O", 0.3554, 0.9092, 0.768], ["Y", 0.2775, 0.225, 0.6412], ["Y", 0.8755, 0.6706, 0.863], ["O", 0.6947, 0.7007, 0.4999], ["O", 0.4237, 0.0557, 0.2455], ["O", 0.6482, 0.9837, 0.7062], ["O", 0.9943, 0.6053, 0.0081], ["Y", 0.7106, 0.7392, 0.1244], ["Y", 0.7308, 0.2734, 0.3089], ["O", 0.1044, 0.9276, 0.8235], ["Y", 0.5846, 0.3115, 0.5633], ["O", 0.9268, 0.2808, 0.3504], ["O", 0.2071, 0.8643, 0.3268], ["Y", 0.7117, 0.9124, 0.8748], ["O", 0.0573, 0.3509, 0.1454], ["Mg", 0.0478, 0.9854, 0.6744], ["O", 0.1443, 0.1019, 0.0436], ["Y", 0.8516, 0.3556, 0.759], ["Y", 0.5207, 0.2257, 0.8836], ["Y", 0.0493, 0.4477, 0.3229], ["Mg", 0.6464, 0.4849, 0.883], ["Y", 0.5741, 0.4707, 0.1256], ["Y", 0.3153, 0.5334, 0.2255], ["O", 0.4129, 0.1317, 0.9992], ["O", 0.6527, 0.6095, 0.2597], ["O", 0.2402, 0.1973, 0.8251], ["O", 0.2346, 0.4202, 0.3677], ["Y", 0.1785, 0.7146, 0.4318], ["O", 0.8589, 0.7916, 0.2461], ["O", 0.6127, 0.8648, 0.2513], ["Y", 0.1341, 0.2861, 0.963], ["O", 0.7133, 0.4189, 0.4401], ["O", 0.3934, 0.3112, 0.506], ["O", 0.6335, 0.0814, 0.9482], ["O", 0.5985, 0.8411, 0.0056], ["Mg", 0.7777, 0.0988, 0.7275], ["O", 0.5171, 0.4852, 0.6276], ["O", 0.6848, 0.1004, 0.204], ["O", 0.4766, 0.1904, 0.7012], ["O", 0.8478, 0.8202, 0.9847], ["Y", 0.4626, 0.9956, 0.6424], ["O", 0.5315, 0.6263, 0.8333], ["O", 0.3757, 0.6368, 0.3835], ["Y", 0.1705, 0.0109, 0.4463], ["O", 0.4473, 0.6202, 0.1099], ["O", 0.8881, 0.0133, 0.6313], ["O", 0.7044, 0.3094, 0.8776], ["O", 0.8532, 0.0589, 0.8764], ["O", 0.4406, 0.3875, 0.2254]]}, "run_times": ["r²SCAN and HSE06 on the channel's crystal in our DFT code (8 atoms): 8 s on 16 vCPUs (Intel Xeon).", "melt, quench and vibrations of the glass with PET-MAD, 6 runs (98 atoms): 1,147 to 1,421 s each on 4 vCPUs (AMD EPYC, Intel Xeon).", "r²SCAN relaxation of the glass in our DFT code, 6 runs (98 atoms): 162 to 300 s each on 16 vCPUs (AMD EPYC, Intel Xeon).", "levels of the glass in our DFT code, once with HSE06 and twice with dielectric-dependent PBE0, 6 runs (98 atoms): 188 to 278 s each on 16 vCPUs (AMD EPYC).", "melt and quench of the insulator on the channel with PET-MAD, 10 runs (273 atoms): 613 to 1,813 s each on 16 vCPUs (AMD EPYC, Intel Xeon).", "r²SCAN relaxation of the stack in our DFT code, 10 runs (369 atoms): 160 to 442 s each on 16 vCPUs (AMD EPYC, Intel Xeon)."]}